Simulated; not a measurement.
{"formula": "Y2Ti3Ge4", "space_group": "P2_1/c", "property": "relaxed structure and formation energy", "method": {"name": "r²SCAN", "program": "dft", "known_error": "On alloys and other crystals with few anions or none in our tests, it missed measured formation enthalpies by 0.05 eV per atom and volumes by 1.5% on average. Its competing phases and elements may have used any of our builds. Put on one zero, their energies agreed within 0.13 meV per atom in nine of ten, but about one magnetic run in fifty ended in another state."}, "notes": ["A learned potential took the relaxation's first steps, and DFT finished it. No distortion of lower symmetry was looked for, except any that an order of spins or orbitals brings, so the crystal may be unstable against one.", "The hull is built from a list of measured and predicted phases of these elements, in the same method. Most of those were relaxed by a learned potential and then loosely by DFT, which in a few left the potential's cell as it was.", "In our tests the cohesive energies of 22 transition metals missed by 0.4 eV per atom on average, and a compound carries its elements' errors in proportion.", "The states at the Fermi level are averaged over about 0.1 eV.", "A label such as Ti1 counts that element's sites, in the structure's order.", "The formation energy is relative to hcp Y (ferromagnetic in r²SCAN, unlike the real metal; the moments lower that metal by about 40 meV per Y atom), ω-Ti (lower in r²SCAN than its usual form) and diamond Ge.", "r²SCAN can give a metal moments that are too large, or that the real one lacks, and can choose the wrong order."], "values": {"formation_energy_eV_per_atom": -0.88, "energy_above_hull_meV_per_atom": 0, "cohesive_energy_eV_per_atom": 5.08, "band_gap_eV": 0.0, "states_at_fermi_level_per_eV_per_atom": 0.55, "unenhanced_sommerfeld_coefficient_mJ_per_K2_per_mol_of_atoms": 1.31, "density_g_per_cm3": 6.01, "volume_Å3_per_atom": 18.77, "magnetic_order": "ferromagnetic", "kind_of_order_is_decided_in_this_method": true, "net_moment_μB_per_formula_unit": 2.35, "dimensions_of_bonding": 3, "is_polar": false, "nearest_neighbours_Å": {"Ti–Ge": 2.59, "Y–Ge": 2.86}, "neighbours": {"Y": "7 Ge at 2.86 to 3.07 Å, 4 Ti at 3.35 to 3.43 Å and 3 Y (1 at 3.57 and 2 at 3.67 Å)", "Ti1": "6 Ge (2 at 2.72, 2 at 2.80 and 2 at 2.81 Å), 4 Ti (2 at 3.10 and 2 at 3.11 Å) and 4 Y (2 at 3.35 and 2 at 3.36 Å)", "Ti2": "6 Ge at 2.59 to 2.77 Å, 2 Ti at 3.10 and 3.11 Å and 2 Y at 3.38 and 3.43 Å", "Ge1": "5 Ti at 2.59 to 2.80 Å, 1 Ge at 2.67 Å and 3 Y (1 at 2.86, 1 at 2.98 and 1 at 3.04 Å)", "Ge2": "4 Ti at 2.62 to 2.81 Å, 1 Ge at 2.76 Å and 4 Y at 2.88 to 3.07 Å"}, "lowest_mixture_of_other_formulas": [{"formula": "YGe", "space_group": "Cmcm", "share_of_atoms": 0.444, "formation_energy_eV_per_atom": -0.977, "structure_is_from": "the Materials Project"}, {"formula": "Ti5Ge3", "space_group": "P6_3/mcm", "share_of_atoms": 0.356, "formation_energy_eV_per_atom": -0.75, "structure_is_from": "the Materials Project"}, {"formula": "Ti5Ge4", "space_group": "Pnma", "share_of_atoms": 0.2, "formation_energy_eV_per_atom": -0.737, "structure_is_from": "the Materials Project"}], "energy_above_that_mixture_meV_per_atom": -32}, "structure": {"cell": {"a": 7.165, "b": 7.159, "c": 7.001, "beta": 109.76}, "sites": [["Y", "4e", 0.3096, 0.1727, 0.439], ["Ti", "2a", 0, 0, 0], ["Ti", "4e", 0.2452, 0.6706, 0.2529], ["Ge", "4e", 0.002, 0.1319, 0.6357], ["Ge", "4e", 0.4138, 0.5437, 0.6434]], "relaxed_in": "r²SCAN", "before_relaxation": {"source": "a calculated one from the Alexandria database", "space_group": "P2_1/c", "cell": {"a": 7.177, "b": 7.162, "c": 7.01, "beta": 109.64}, "sites": [["Y", "4e", 0.3116, 0.1706, 0.4382], ["Ti", "2a", 0, 0, 0], ["Ti", "4e", 0.244, 0.671, 0.2512], ["Ge", "4e", 0.0041, 0.1333, 0.6374], ["Ge", "4e", 0.4118, 0.543, 0.6398]]}}, "notes_on_the_results": {"notes": ["Another structure of this formula, one built by analogy with a form of Tb₂Ti₃Ge₄, in space group Pnma, lies 2 meV per atom below the crystal, which counts as a tie, and has nearly the same volume."]}, "run_times": {"relaxation_and_ground_state": ["The learned potential PET-MAD, first guess at the structure, which DFT may not use (18 atoms): 9 s on 4 vCPUs (Intel Xeon).", "r²SCAN single point (18 atoms, 36 k-points, spin-polarised): 34 s on 4 vCPUs (AMD EPYC).", "r²SCAN single point, 16 runs: from 10 s (18 atoms, 150 k-points, light settings) to 1.9 min (36 atoms, 72 k-points, spin-polarised, light settings) on 16 vCPUs (AMD EPYC), summing to 12 min.", "r²SCAN relaxation, 3 runs (spin-polarised, 5 steps): from 31 s (18 atoms, 126 k-points) to 99 s (36 atoms, 72 k-points) on 16 vCPUs (AMD EPYC), summing to 3.4 min.", "r²SCAN single point with band energies (18 atoms, 280 k-points, bands at 220 k-points, spin-polarised): 76 s on 16 vCPUs (AMD EPYC).", "Together these used 4.6 vCPU-hours."]}}